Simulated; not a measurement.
{"formula": "Pd6Zn2Bi", "space_group": "C2/m", "property": "relaxed structure and formation energy", "method": {"name": "r²SCAN", "program": "dft", "known_error": "On alloys and other crystals with few anions or none in our tests, it missed measured formation enthalpies by 0.05 eV per atom and volumes by 1.5% on average. Its competing phases and elements may have used any of our builds. Put on one zero, their energies agreed within 0.13 meV per atom in nine of ten, but about one magnetic run in fifty ended in another state."}, "notes": ["A learned potential took the relaxation's first steps, and DFT finished it. No distortion of lower symmetry was looked for, except any that an order of spins or orbitals brings, so the crystal may be unstable against one.", "The values with spin–orbit coupling rest on a further run, with no atom moved. All the others leave it out. In our tests on four compounds of Pb, formation energies lay 0.12 eV per atom below measured enthalpies on average without the coupling, and 0.03 below with it.", "The hull is built from a list of measured and predicted phases of these elements, in the same method. Most of those were relaxed by a learned potential and then loosely by DFT, which in a few left the potential's cell as it was.", "In our tests the cohesive energies of 22 transition metals missed by 0.4 eV per atom on average, and a compound carries its elements' errors in proportion.", "Without spin–orbit coupling, which lowers free atoms of Tl, Pb, Bi and Po, the cohesive energy is too high.", "The states at the Fermi level are averaged over about 0.1 eV.", "A label such as Pd1 counts that element's sites, in the structure's order.", "The formation energy is relative to fcc Pd (ferromagnetic in r²SCAN, unlike the real metal; the moments lower that metal by about 10 meV per Pd atom), hcp Zn and rhombohedral Bi.", "Our list of phases has no other structure of this formula, so none was compared."], "structure": {"cell": {"a": 8.808, "b": 3.764, "c": 8.921, "beta": 101.73}, "sites": [["Pd", "4i", 0.0199, 0, 0.3192], ["Pd", "4i", 0.315, 0, 0.1264], ["Pd", "4i", 0.3464, 0, 0.4495], ["Zn", "4i", 0.2902, 0, 0.7218], ["Bi", "2a", 0, 0, 0]], "relaxed_in": "r²SCAN", "before_relaxation": {"source": "a calculated one from the Alexandria database", "space_group": "C2/m", "cell": {"a": 8.899, "b": 3.824, "c": 8.956, "beta": 102.74}, "sites": [["Pd", "4i", 0.0165, 0, 0.323], ["Pd", "4i", 0.3184, 0, 0.1254], ["Pd", "4i", 0.3444, 0, 0.4492], ["Zn", "4i", 0.2957, 0, 0.7269], ["Bi", "2a", 0, 0, 0]]}}, "values": {"formation_energy_eV_per_atom": -0.315, "energy_above_hull_meV_per_atom": 94, "cohesive_energy_eV_per_atom": 3.63, "band_gap_eV": 0.0, "states_at_fermi_level_per_eV_per_atom": 0.54, "unenhanced_sommerfeld_coefficient_mJ_per_K2_per_mol_of_atoms": 1.28, "density_g_per_cm3": 11.22, "volume_Å3_per_atom": 16.09, "magnetic_order": "none", "formation_energy_with_spin_orbit_eV_per_atom": -0.293, "band_gap_with_spin_orbit_eV": 0.0, "states_at_fermi_level_with_spin_orbit_per_eV_per_atom": 0.54, "dimensions_of_bonding": 3, "is_polar": false, "nearest_neighbours_Å": {"Pd–Zn": 2.56, "Pd–Bi": 2.77}, "neighbours": {"Pd1": "3 Zn (2 at 2.59 and 1 at 2.68 Å), 1 Bi at 2.82 Å and 7 Pd at 2.82 to 2.91 Å", "Pd2": "2 Zn at 2.60 Å, 3 Bi (1 at 2.77 and 2 at 2.87 Å) and 5 Pd (1 at 2.84, 2 at 2.91 and 2 at 2.98 Å)", "Pd3": "3 Zn (2 at 2.56 and 1 at 2.58 Å) and 9 Pd at 2.67 to 2.87 Å [cuboctahedron]", "Zn": "8 Pd at 2.56 to 2.68 Å and 2 Bi at 3.35 Å", "Bi": "8 Pd (2 at 2.77, 2 at 2.82 and 4 at 2.87 Å) and 4 Zn at 3.35 Å"}, "shortest_distances_of_other_pairs_Å": {"Zn–Zn": 3.76, "Bi–Bi": 3.76}, "lowest_mixture_of_other_formulas": [{"formula": "Pd2Zn", "space_group": "Pnma", "share_of_atoms": 0.667, "formation_energy_eV_per_atom": -0.48, "structure_is_from": "the Materials Project"}, {"formula": "Pd5Bi2", "space_group": "C2/m", "share_of_atoms": 0.259, "formation_energy_eV_per_atom": -0.256, "structure_is_from": "the Materials Project"}, {"formula": "PdBi", "space_group": "P6_3/mmc", "share_of_atoms": 0.074, "formation_energy_eV_per_atom": -0.298, "structure_is_from": "the Materials Project"}], "energy_above_that_mixture_meV_per_atom": 94}, "notes_on_the_results": {"notes": ["No lower state came from starting with parallel spins."]}, "run_times": {"relaxation_and_ground_state": ["The learned potential PET-MAD, first guess at the structure, which DFT may not use (9 atoms): 11 s on 4 vCPUs (AMD EPYC).", "r²SCAN single point, 2 runs (9 atoms): 16 s (240 k-points, light settings) and 24 s (72 k-points, spin-polarised) on 4 vCPUs (Intel Xeon).", "r²SCAN single point, 3 runs (9 atoms): from 7 s (675 k-points) to 16 s (240 k-points, spin-polarised, light settings) on 16 vCPUs, summing to 37 s.", "r²SCAN relaxation (9 atoms, 300 k-points, 6 steps): 20 s on 16 vCPUs (Intel Xeon).", "r²SCAN single point with band energies (9 atoms, 384 k-points, bands at 390 k-points): 37 s on 16 vCPUs (Intel Xeon).", "r²SCAN single point with density of states (9 atoms, 144 k-points, 1,152-point k-mesh for the density of states): 11 s on 16 vCPUs (Intel Xeon).", "r²SCAN+SOC single point with density of states (9 atoms, 144 k-points, 1,152-point k-mesh for the density of states): 31 s on 16 vCPUs (AMD EPYC).", "Together these used 40 vCPU-minutes."]}}